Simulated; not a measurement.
{"defect": "a vacancy of Si", "place": "4.8 Å into the Si from interface 1, the (001) interface of Ge under Si", "stack": "Ge on Si(001)", "series": ["the Si vacancy in a stack of Ge on Si(001), by its depth at interface 1, the (001) interface of Ge under Si"], "model": "The clean cell has 240 atoms and is 12.2 × 12.2 Å in the plane. It repeats 17 Å of Ge and 16 Å of Si, with no vacuum. The cell is a coherent (001) superlattice of 17 Å of Ge and 16 Å of Si, with Si's r²SCAN lattice constant in the plane (a = 5.444 Å). The Ge is compressed by 4.1%. It was built from the ideal lattices, and r²SCAN relaxed its atoms and its period.", "method": "Plane-wave PAW DFT in our DFT code, with waves that fade out about a cutoff of 510 eV and end at 561, the one k-point (¼, ¼, ¼) and 0.01 eV of Gaussian smearing. The meta-GGA r²SCAN and the screened hybrid HSE06 each relaxed all the atoms, at a fixed lattice. The learned potential PET-MAD, which knows no charge, relaxed 64 starts near this site and proposed 30 forms. Rough neutral single points, and then the relaxed states' orbitals, suggested which charges could be stable with the Fermi level between about -1.0 and 1.1 eV on HSE06's scale below. No charge past ±4 was tried, nor past ±2 in a cell that differs from the clean one only by an O atom or an added H. r²SCAN relaxed the likeliest forms, and some that were built by rule, with the charge +2, +1, 0, −1, −2, −3 or −4. In each charge that it held, it also relaxed any new form among the lowest two that another learned potential found from those forms and 32 or more distortions. That search had two rounds, whose starts and forms are counted together, repeats included. The second had more and other distortions, and handed up to twice as many forms to r²SCAN. HSE06 relaxed the lowest of them and further starts, with the charge 0, −1, −2 or −3. Each charge's lowest state was then solved again, in every functional, with a free spin and a search for lower electronic states. A charge counts only if it stays at the defect. Its periodic images are removed by this study's own solution of Komsa and Pasquarello's model, with a Gaussian charge and a fitted dipole between layers of calculated permittivity, lined up at the far atoms. As a check, HSE06 relaxed each state again in a cell of twice the area, without that search. A layer's band edges are calculated apart, in the same functional on a k-mesh, and lined up by the potential at its inner atoms. They are the bulk material's, and lack a thin layer's confinement, though a monolayer's are those of the lone sheet. A crystal's have r²SCAN's shift from spin–orbit coupling, which nothing else has, and a glass's lie in the tails of its bands. No energy has vibrations or temperature.", "known_errors": "Against 10 measured levels of dangling bonds at Si and SiC under SiO₂, HSE06 was 0.58 eV off on average (28% of the gap). That failed our check, as it did no better between like cases than predicting no change. On Si its +1/0 levels were on average 0.31 eV too low (28%), and its 0/−1 levels 0.13 eV too high (12%). On SiC those of a C adatom over a second-layer C, which may not be the measured centre, were 2.01 eV too high (62%). Against 46 measured levels of main-group defects in bulk crystals, placed in the middle of such stacks' channels, HSE06 gave a value for 43, and was 0.13 eV off on average (7% of the gap). That missed our marks, but beat predicting no change between like cases. Against 24 measured levels of transition metals placed likewise, HSE06 was 0.18 eV off on average (13% of the gap). That passed our check. Against 7 measured valence offsets of heterojunctions, HSE06 was 0.12 eV off on average (23% of their size). That missed our marks, but beat predicting no change between like cases. HSE06's isotropic hyperfine couplings were a median of 22% from 9 measured ones. That missed our marks, but beat predicting no change between like cases. This stack's HSE06 barrier for holes from Ge into Si, as a mean over its interfaces, is 0.19 eV (24%) over the median of 2 laboratories' measurements. A 4×4 k-mesh moved r²SCAN's formation energies of seven defects by up to 0.03 eV (about 1%) in a stack on Si that is 12 Å wide, and a Si vacancy's by 0.18 eV (about 5%) in one of 11 Å. The search for forms had one round unless the method says two, and it can miss a lower one, above all in a glass. After one round, a harder search put some charge over 0.1 eV lower in r²SCAN in 18 of 70 random defects, by 0.55 eV on average (19% of those formation energies) and up to 1.3. After two, a third round did so in 8 of 50 others, by 0.47 eV on average (23% of those formation energies) and up to 1.0. A state with fewer than two unpaired electrons had our DFT code's light search for lower electronic states, and its standard one lowered none of 180 such states. In 139 defects, VASP's r²SCAN levels on the same structures differed by 0.02 eV on average (0.8% of the first layer's HSE06 gap).", "notes": ["In HSE06 the conduction band of Si reaches into the gap of Ge, to 0.16 eV, so a level or a Fermi level over that lies in that band.", "At a level outside the gap of Ge, one of the two charges would in time give its carrier to those bands. It stays at the defect here, since this thin cell's gap is wider or its own atoms hold it."], "conventions": "Edges, levels and orbitals count from each functional's own valence edge of Ge, where that layer comes nearest to the defect. A formation energy has the Fermi level there, and exchanges atoms with Si. A solid element has its r²SCAN structure, a dense k-mesh, and no spin unless it's Cr, Mn, Fe, Co or Ni. Atoms keep their numbers in the clean stack. The near atoms' places count from the defect's centre, with z across the layers. Each is at its periodic image nearest that, so a bond may cross the cell's edge. An IAO charge is an atom's charge in our DFT code's intrinsic atomic orbitals. A distortion includes any shift of whole layers against each other, which so small a cell can exaggerate.", "the_site_in_the_clean_stack_in_HSE06": {"atoms": [{"atom": "Si156", "bonds_angstrom": ["Si 2.355", "Si 2.355", "Si 2.355", "Si 2.355"], "bond_angles_degrees": [109.4, 109.4, 109.4, 109.4, 109.6, 109.6], "iao_charge": 0.0}], "distances_between_its_neighbours_angstrom": [3.84, 3.84, 3.84, 3.84, 3.85, 3.85]}, "band_edges_eV": {"HSE06": {"Ge": {"valence": 0.0, "conduction": 0.45}, "Si": {"valence": -0.96, "conduction": 0.16}}, "HISS": {"Ge": {"valence": 0.0, "conduction": 0.66}, "Si": {"valence": -1.03, "conduction": 0.38}}, "TASK": {"Ge": {"valence": 0.0, "conduction": 0.56}, "Si": {"valence": -0.94, "conduction": 0.07}}, "r²SCAN": {"Ge": {"valence": 0.0, "conduction": 0.18}, "Si": {"valence": -0.9, "conduction": -0.15}}, "G₀W₀ from HSE06, in the bulk crystal, on HSE06's scale, with no like correction to the defect's levels": {"known_error": "G₀W₀'s edges aren't shown to be better than the hybrids'.", "Ge": {"valence": -0.54, "conduction": 0.08}, "Si": {"valence": -1.51, "conduction": -0.11}}}, "lowest held charges as the Fermi level rises through the gap of Ge": {"HSE06": ["−2"], "HISS": ["−1", "−2"], "TASK": ["−2"], "r²SCAN": ["−2"]}, "charge_transition_levels": [{"charges": "0/−1", "eV": {"HSE06": -0.2, "HISS": -0.12, "TASK": -0.29, "r²SCAN": -0.35}, "against Ge": {"under the valence edge": ["HSE06", "HISS", "TASK", "r²SCAN"]}, "in_HSE06": {"both_charges_can_be_the_lowest": true, "mass_weighted_distortion_angstrom_root_u": 3.8, "from the edges of Ge, eV": {"over_valence": -0.2, "under_conduction": 0.65}, "from the edges of Si, eV": {"over_valence": 0.76, "under_conduction": 0.37}, "at the fixed atoms of charge 0": {"vertical_level_eV": 0.01, "relaxation_energy_eV": 0.21}, "at the fixed atoms of charge −1": {"vertical_level_eV": -0.36, "relaxation_energy_eV": 0.16}, "eV in a cell of twice the area": -0.2}}, {"charges": "−1/−2", "eV": {"HSE06": -0.1, "HISS": 0.16, "TASK": -0.27, "r²SCAN": -0.27}, "against Ge": {"under the valence edge": ["HSE06", "TASK", "r²SCAN"], "in the gap": ["HISS"]}, "in_HSE06": {"both_charges_can_be_the_lowest": true, "mass_weighted_distortion_angstrom_root_u": 7.0, "note": "The two charges differ in their bonds, so the distortion and any relaxation energy include that rebonding, which may have a barrier.", "from the edges of Ge, eV": {"over_valence": -0.1, "under_conduction": 0.55}, "from the edges of Si, eV": {"over_valence": 0.86, "under_conduction": 0.27}, "at the fixed atoms of charge −1": {"vertical_level_eV": 0.26, "relaxation_energy_eV": 0.37}, "at the fixed atoms of charge −2": {"vertical_level_eV": -0.27, "relaxation_energy_eV": 0.17}, "eV in a cell of twice the area": -0.13}}], "U = E(q+1) + E(q−1) − 2E(q), in eV, by q": {"−1": {"HSE06": 0.1, "HISS": 0.28, "TASK": 0.03, "r²SCAN": 0.09}, "−2": {"r²SCAN": 0.71}}, "charge_states": [{"charge": "0", "formation_energy_eV": {"HSE06": 4.12, "HISS": 4.82, "r²SCAN": 3.93}, "in_HSE06": {"net_spin_moment_mu_B": 0, "atoms": [{"atom": "Si166", "bonds_angstrom": {"Si153": 2.356, "Si173": 2.358, "Si176": 2.499}, "bond_angles_degrees": [99.6, 100.6, 107.2], "iao_charge": -0.02, "iao_charge_in_the_clean_stack": 0.0}, {"atom": "Si165", "bonds_angstrom": {"Si155": 2.357, "Si171": 2.359, "Si180": 2.502}, "bond_angles_degrees": [99.4, 100.4, 107.3], "iao_charge": -0.02, "iao_charge_in_the_clean_stack": 0.0}, {"atom": "Si141", "bonds_angstrom": {"Si131": 2.357, "Si151": 2.359, "Si136": 2.492}, "bond_angles_degrees": [99.5, 99.6, 107.1], "iao_charge": -0.03, "iao_charge_in_the_clean_stack": 0.0}, {"atom": "Si150", "bonds_angstrom": {"Si133": 2.355, "Si152": 2.358, "Si140": 2.489}, "bond_angles_degrees": [99.6, 99.7, 107.1], "iao_charge": -0.03, "iao_charge_in_the_clean_stack": 0.0}], "distances_across_the_defect_angstrom": {"Si165–Si141": 2.94, "Si166–Si150": 2.96, "Si165–Si150": 3.5, "Si166–Si141": 3.5, "Si166–Si165": 3.5, "Si141–Si150": 3.53}, "largest_move_of_a_host_atom_angstrom": {"within 5 Å": 0.46, "beyond": 0.17}, "localised_orbitals": [{"eV": 0.03, "spin": "both", "filling": 0.0, "share_on_the_near_atoms": 0.61, "largest_shares": {"Si166": 0.11, "Si150": 0.1, "Si165": 0.08, "Si141": 0.07}}, {"eV": 0.06, "spin": "both", "filling": 0.0, "share_on_the_near_atoms": 0.6, "largest_shares": {"Si165": 0.11, "Si141": 0.11, "Si166": 0.08, "Si150": 0.07}}], "included_correction_for_periodic_images_eV": 0.0, "near_atoms_angstrom": {"Si141": [-0.79, 1.57, -1.02], "Si165": [-1.72, -0.3, 1.05], "Si150": [0.79, -1.58, -1.02], "Si166": [1.73, 0.31, 1.05], "Si136": [1.09, 2.28, -2.49], "Si140": [-1.09, -2.29, -2.49], "Si180": [-1.16, -2.25, 2.51], "Si176": [1.16, 2.25, 2.51], "Si131": [-2.45, 1.22, -2.65], "Si133": [2.45, -1.22, -2.65], "Si155": [-3.64, -1.16, -0.01], "Si153": [3.65, 1.16, -0.01], "Si171": [-2.45, 1.25, 2.66], "Si173": [2.45, -1.25, 2.66], "Si151": [-1.27, 3.64, 0.02], "Si152": [1.28, -3.64, 0.02], "Si126": [1.8, 0.6, -3.98]}}, "change of HSE06's formation energy in a cell of twice the area, eV": 0.01, "higher_forms_without_the_electronic_search": {"r²SCAN": [{"eV_higher": 0.03, "net_spin_moment_mu_B": 0}, {"eV_higher": 0.08, "net_spin_moment_mu_B": 0}]}}, {"charge": "−1", "formation_energy_eV": {"HSE06": 3.91, "HISS": 4.71, "r²SCAN": 3.57}, "in_HSE06": {"net_spin_moment_mu_B": 1, "atoms": [{"atom": "Si166", "bonds_angstrom": {"Si153": 2.382, "Si173": 2.384, "Si176": 2.517}, "bond_angles_degrees": [97.2, 97.9, 105.6], "iao_charge": 0.03, "iao_charge_in_the_clean_stack": 0.0}, {"atom": "Si165", "bonds_angstrom": {"Si155": 2.348, "Si171": 2.351, "Si180": 2.401}, "bond_angles_degrees": [103.3, 104.2, 104.3], "iao_charge": -0.15, "iao_charge_in_the_clean_stack": 0.0}, {"atom": "Si141", "bonds_angstrom": {"Si151": 2.348, "Si131": 2.353, "Si136": 2.398}, "bond_angles_degrees": [102.3, 102.9, 103.6], "iao_charge": -0.17, "iao_charge_in_the_clean_stack": 0.0}, {"atom": "Si150", "bonds_angstrom": {"Si152": 2.377, "Si133": 2.378, "Si140": 2.507}, "bond_angles_degrees": [97.7, 97.9, 106.3], "iao_charge": 0.02, "iao_charge_in_the_clean_stack": 0.0}], "distances_across_the_defect_angstrom": {"Si166–Si150": 2.75, "Si165–Si141": 3.36, "Si166–Si141": 3.39, "Si166–Si165": 3.43, "Si165–Si150": 3.45, "Si141–Si150": 3.47}, "largest_move_of_a_host_atom_angstrom": {"within 5 Å": 0.56, "beyond": 0.22}, "hirshfeld_spins": {"Si165": 0.25, "Si141": 0.2, "Si180": 0.06, "Si136": 0.05}, "hyperfine_couplings_MHz": [{"atom": "Si165", "isotope": "Si-29", "isotropic": -367.1, "principal_values": [-423.9, -340.4, -336.9]}, {"atom": "Si141", "isotope": "Si-29", "isotropic": -327.0, "principal_values": [-370.8, -307.0, -303.2]}, {"atom": "Si136", "isotope": "Si-29", "isotropic": -44.9, "principal_values": [-56.4, -40.1, -38.1]}, {"atom": "Si180", "isotope": "Si-29", "isotropic": -44.4, "principal_values": [-55.6, -39.8, -37.7]}], "localised_orbitals": [{"eV": -0.39, "spin": "up", "filling": 1.0, "share_on_the_near_atoms": 0.55, "largest_shares": {"Si141": 0.16, "Si165": 0.15, "Si136": 0.04, "Si180": 0.04}}, {"eV": 0.3, "spin": "down", "filling": 0.0, "share_on_the_near_atoms": 0.63, "largest_shares": {"Si165": 0.19, "Si141": 0.15, "Si180": 0.05, "Si136": 0.05}}, {"eV": 0.39, "spin": "up", "filling": 0.0, "share_on_the_near_atoms": 0.54, "largest_shares": {"Si166": 0.14, "Si150": 0.14, "Si176": 0.06, "Si140": 0.06}}, {"eV": 0.4, "spin": "down", "filling": 0.0, "share_on_the_near_atoms": 0.52, "largest_shares": {"Si166": 0.14, "Si150": 0.13, "Si176": 0.06, "Si140": 0.05}}], "included_correction_for_periodic_images_eV": 0.04, "near_atoms_angstrom": {"Si166": [1.64, 0.26, 0.97], "Si150": [0.79, -1.5, -0.96], "Si141": [-0.62, 1.66, -1.14], "Si165": [-1.7, -0.49, 1.2], "Si140": [-1.08, -2.23, -2.46], "Si176": [1.13, 2.21, 2.48], "Si136": [1.13, 2.41, -2.6], "Si180": [-1.23, -2.36, 2.63], "Si131": [-2.39, 1.27, -2.64], "Si133": [2.45, -1.18, -2.63], "Si173": [2.41, -1.25, 2.64], "Si153": [3.61, 1.17, -0.03], "Si155": [-3.63, -1.17, 0.04], "Si171": [-2.46, 1.18, 2.66], "Si152": [1.25, -3.61, 0.03], "Si151": [-1.25, 3.63, -0.03], "Si126": [1.83, 0.64, -4.0]}}, "change of HSE06's formation energy in a cell of twice the area, eV": 0.01, "higher_forms_without_the_electronic_search": {"r²SCAN": [{"eV_higher": 0.03, "net_spin_moment_mu_B": 1}]}}, {"charge": "−2", "formation_energy_eV": {"HSE06": 3.81, "HISS": 4.87, "r²SCAN": 3.31}, "in_HSE06": {"net_spin_moment_mu_B": 0, "atoms": [{"atom": "Si166", "bonds_angstrom": {"Si153": 2.357, "Si173": 2.359, "Si176": 2.427, "Si150": 2.624}, "bond_angles_degrees": [99.9, 101.6, 106.6, 107.7, 108.3, 131.3], "iao_charge": -0.09, "iao_charge_in_the_clean_stack": 0.0}, {"atom": "Si165", "bonds_angstrom": {"Si155": 2.355, "Si180": 2.36, "Si171": 2.433, "Si150": 2.622}, "bond_angles_degrees": [100.8, 101.8, 106.6, 107.4, 107.6, 130.9], "iao_charge": -0.09, "iao_charge_in_the_clean_stack": 0.0}, {"atom": "Si141", "bonds_angstrom": {"Si131": 2.356, "Si136": 2.357, "Si151": 2.424}, "bond_angles_degrees": [100.0, 100.7, 107.6], "iao_charge": -0.12, "iao_charge_in_the_clean_stack": 0.0}, {"atom": "Si150", "bonds_angstrom": {"Si165": 2.622, "Si166": 2.624, "Si133": 2.633, "Si140": 2.637}, "bond_angles_degrees": [84.5, 85.4, 95.0, 95.1, 179.5, 179.5], "iao_charge": 0.12, "iao_charge_in_the_clean_stack": 0.0}, {"atom": "Si152", "bonds_angstrom": {"Si162": 2.355, "Si170": 2.355, "Si142": 2.426}, "bond_angles_degrees": [99.8, 100.5, 107.6], "iao_charge": -0.12, "iao_charge_in_the_clean_stack": 0.0}], "distances_across_the_defect_angstrom": {"Si165–Si150": 2.62, "Si166–Si150": 2.62, "Si141–Si150": 2.66, "Si166–Si141": 3.54, "Si165–Si141": 3.55, "Si166–Si165": 3.56}, "new_bonds_angstrom": {"Si150–Si165": 2.62, "Si150–Si166": 2.62}, "broken_bonds_angstrom": {"Si150–Si152": 2.67}, "largest_move_of_a_host_atom_angstrom": {"within 5 Å": 1.2, "beyond": 0.26}, "localised_orbitals": [{"eV": -0.25, "spin": "both", "filling": 1.0, "share_on_the_near_atoms": 0.48, "largest_shares": {"Si133": 0.1, "Si165": 0.09, "Si152": 0.06, "Si141": 0.06}}, {"eV": -0.24, "spin": "both", "filling": 1.0, "share_on_the_near_atoms": 0.46, "largest_shares": {"Si140": 0.09, "Si166": 0.09, "Si141": 0.06, "Si152": 0.06}}], "included_correction_for_periodic_images_eV": 0.15, "near_atoms_angstrom": {"Si150": [0.3, -0.9, -0.66], "Si141": [-0.5, 1.53, -1.36], "Si165": [-1.62, -0.76, 1.12], "Si166": [1.75, 0.38, 1.12], "Si133": [2.22, -1.06, -2.45], "Si140": [-1.14, -2.2, -2.45], "Si152": [1.11, -3.35, 0.02], "Si171": [-2.33, 1.07, 2.56], "Si176": [1.22, 2.26, 2.56], "Si151": [-1.15, 3.48, -0.07], "Si131": [-2.41, 1.25, -2.71], "Si173": [2.47, -1.23, 2.69], "Si180": [-1.22, -2.48, 2.68], "Si155": [-3.64, -1.26, 0.02], "Si153": [3.65, 1.23, 0.02], "Si136": [1.19, 2.48, -2.7], "Si126": [1.84, 0.65, -4.02], "Si162": [3.02, -3.07, 1.37], "Si170": [-0.57, -4.3, 1.36], "Si142": [1.76, -5.3, -1.27]}}, "change of HSE06's formation energy in a cell of twice the area, eV": -0.01, "higher_forms_without_the_electronic_search": {"r²SCAN": [{"eV_higher": 0.26, "net_spin_moment_mu_B": 0}]}}], "charges_tried_and_not_held": {"HSE06": {"−3": "an electron lay in the stack's own empty states, wholly or in part"}, "r²SCAN": {"+2": "a hole lay in the stack's own filled states, wholly or in part", "+1": "a hole lay in the stack's own filled states, wholly or in part", "−4": "an electron lay in the stack's own empty states, wholly or in part"}}, "agreement_of_the_functionals": {"formation_energies_of_one_sign": "3 of 3"}, "run_times": ["r²SCAN relaxation in our DFT code (240 atoms): 79 s on 16 vCPUs (AMD EPYC).", "search of the defect's forms with the learned potential PET-MAD, 2 runs (239 atoms): 199 to 399 s each on 16 vCPUs (AMD EPYC, Intel Xeon).", "r²SCAN single point with a search for lower states in our DFT code (240 atoms): 116 s on 32 vCPUs (AMD EPYC).", "r²SCAN rough single points on the proposed forms in our DFT code, 8 runs (239 atoms): 248 to 343 s each on 16 vCPUs (AMD EPYC 9755, Intel Xeon 6975P-C).", "r²SCAN relaxation in our DFT code, 65 runs (239 atoms): 10 to 64 s each on one H100.", "relaxations with a learned potential, and not DFT, 8 runs (239 atoms): 6 to 21 s each on one shared H100.", "r²SCAN single point with a search for lower states in our DFT code, 4 runs (239 atoms): 17 to 22 s each on one H100.", "HSE06 relaxation in our DFT code (240 atoms): 18 s on one H200.", "HSE06 single point with a search for lower states in our DFT code (240 atoms): 51 s on one H200.", "HSE06 relaxation in our DFT code, 12 runs (239 to 480 atoms): 18 to 156 s each on one H100.", "HSE06 single point with a search for lower states in our DFT code, 7 runs (239 atoms): 52 to 261 s each on one H100.", "HISS single point with a search for lower states in our DFT code, 3 runs (239 atoms): 67 to 77 s each on one H100.", "HISS single point with a search for lower states in our DFT code (240 atoms): 83 s on one H200.", "TASK single point with a search for lower states in our DFT code, 3 runs (239 atoms): 14 to 19 s each on one H100.", "TASK single point with a search for lower states in our DFT code (240 atoms): 118 s on 32 vCPUs (AMD EPYC)."]}